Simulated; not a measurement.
{"formula": "Mg3ZnO4", "space_group": "Pmmm", "property": "point defect", "of": {"defect": "Li on Mg's site", "site": ["Mg", "1a", 0, 0, 0]}, "method": {"name": "r²SCAN supercell at one k-point, searched from several starting structures in PBEsol, relaxed in VASP, given its energies by single points in our DFT code, corrected for its size, and set against HSE06's band edges", "program": "VASP 6.6.1 for the supercells' structures, with our DFT code for their energies, our DFT code for the band edges and the permittivity, and pydefect 0.10.1 for the correction", "known_error": "Twenty-four acceptors' levels were 0.26 eV from measured ones on average, and mostly too deep, and localised holes were up to 0.8 eV too deep; formation energies were 0.5 eV off for Schottky and Frenkel pairs, nearly all in halides, and a like calculation of neutral oxygen vacancies was 0.8 eV off. All those tests but the oxygen vacancies' had VASP's energies for the supercells, and not our DFT code's. The cells weren't relaxed again in our DFT code, which would usually change the energies only slightly."}, "notes": ["The remaining notes are on the crystal's structure and ground state.", "The gap in r²SCAN is typically 20 to 30% too narrow, by our tests."], "caution": "Some of these results are doubtful; see the notes after them.", "values": {"host_band_gap_eV": 4.88, "stable_charges": [0, -1], "further_charges_may_be_stable": true, "transition_levels": [{"charges": "0/-1", "above_valence_band_eV": 0.8, "below_conduction_band_eV": 4.08, "kind": "hole localised at the defect"}], "formation_energy_with_fermi_level_at_valence_band_top_eV": {"0": 1.06, "-1": 1.86}, "formation_energy_with_fermi_level_in_mid_gap_eV": -0.58, "growth_for_these_energies": {"favours_the_defect": "most", "chemical_potentials_from_elements_at_0_K_eV": {"Li": -2.47, "Mg": -4.85}, "in_equilibrium_with": ["the phases into which the crystal would decompose, in its place", "O₂ gas at 1000 K and 1 bar", "solid MgO from the Materials Project", "solid ZnO from the Materials Project", "solid Li₁₀Zn₄O₉ from the Materials Project"]}, "unpaired_electrons": {"0": 1, "-1": 0}}, "structure": {"cell": {"a": 2.988, "b": 4.219, "c": 5.968}, "sites": [["Mg", "1a", 0, 0, 0], ["Mg", "2t", 0.5, 0.5, 0.2501], ["Zn", "1c", 0, 0, 0.5], ["O", "1e", 0, 0.5, 0], ["O", "1g", 0, 0.5, 0.5], ["O", "2s", 0.5, 0, 0.2447]], "relaxed_in": "r²SCAN", "starting_structure": "a calculated one from the Alexandria database"}, "ground_state": {"method": "r²SCAN", "program": "our DFT code", "energy_above_hull_meV_per_atom": 23, "magnetic_order": "none"}, "notes_on_the_results": {"notes": ["Charges from +1 to −1 were calculated, in a supercell of 96 atoms whose images lie 10.3 Å apart. There, at one mean-value k-point, away from Γ, VASP relaxed ten defect structures with PBEsol, and then, with r²SCAN, the best at each charge that the defect held. A relaxation stops, often at its first step in the second functional, once it is predicted to gain under 4 meV more in the first or 8 meV in the second, and that gain is counted. One that runs out of steps may have up to 50 meV left. The size correction (after Kumagai and Oba) uses a static permittivity of 11.9 to 13.0 by axis. Of two sites it is on the one that is lowest at a charge of −1, by 0.02 eV in PBEsol. Its other charges were started only there, and on another site its levels may differ.", "Aligned by the mean electrostatic potential, HSE06's valence-band top lies 0.97 eV below r²SCAN's, and its conduction-band bottom 0.17 eV above r²SCAN's, whose gap is 3.74 eV with the supercell's settings. Unless it is said below, a deep level stays put while those edges move, so its depth changes by that edge's shift.", "The formation energies and levels are from single points in our DFT code with r²SCAN, at the same k-point, on the structures that VASP relaxed: the perfect cell's and the defect's at charges of +1 and −1, and also as the trapped hole distorts it. The elements' energies are our DFT code's too, as the chemical potentials are. The structures, the spins, the orbitals that decide which states count and the relaxation that follows a capture are VASP's. So are r²SCAN's own gap and band edges above, and the energy by which the perfect crystal traps a carrier, which therefore compares only roughly with the energies here.", "At the level (0/−1) the hole is localised on and around one Zn (one with 6 O neighbours). Its energy is taken from the orbital that it empties, in the distorted cell with that orbital filled, since r²SCAN would spread it out, and moves with the valence-band top from r²SCAN to HSE06. In our tests holes that spread this far over their neighbours came out 0.2 to 0.3 eV too deep in a cell of the usual size. It isn't known whether the defect can turn positive, since no starting structure put a second hole into the first one's distortion.", "At a charge of −1, it has 6 O at 2.13 to 2.17 Å, where Mg had 6 O at 2.10 Å. At a charge of 0 the defect has the localised hole. 28% of its orbital is on one Zn, with 52% in all on four O nearby. The Zn's 6 bonds to O, of 2.08 to 2.15 Å, change by between −0.11 and +0.01 Å.", "These energies put the crystal 23 meV per atom above its competing phases of other formulas, which is within the functional's error, so it is taken as level with them, which narrows the chemical potentials' range or fixes them.", "The following capture's numbers are only for information, and aren't settled, since the carrier is loosely trapped, and in GaN such a one's emission came out 0.8 eV too low. At a charge of 0 the defect can capture an electron from the conduction-band bottom, which frees 4.08 eV. The atoms then move, by 1.1 amu^½ Å in mass-weighted distance, and give 0.79 eV to phonons, so the emission peaks at 3.29 eV. Of that relaxation, 0.35 eV is the correction for the cell's size, mostly for the ions' polarisation beyond it. The motion and its forces are only those within the cell. By the forces that set off that motion, the phonons' mean energy is 68 meV, and so the Huang–Rhys factor is 12. That makes the band 0.55 eV wide at half its height in the cold, and 0.59 eV at 300 K. The two states' parabolas cross 3.4 eV up, which is the classical barrier to capture without light. Any error in HSE06's gap passes into these energies.", "These further numbers aren't settled. A state at a charge of +1 isn't counted, since this method can't put a further, loosely held hole on the same footing as the trapped first one. If it is counted, then by r²SCAN's own states, at +1 and −1, without the trapped one, (+1/−1) lies 0.01 eV above the valence-band top.", "By this method a hole also traps itself in the perfect crystal, by 0.35 eV, so no more than the rest of its depth binds it to the defect.", "O₂ is taken as no richer than at 1000 K and 1 bar, and all else is at 0 K. With the Fermi level less than 3.02 eV below the conduction-band bottom its energy is below zero, so it would form until it had pushed the Fermi level back.", "Only the nearest neighbours are listed, so longer bonds may be left out. HSE06 often makes so wide a gap too narrow, by a few tenths of an eV or, in the widest, by over 2 eV, so levels may lie further from one edge or both than is given, and one just inside the true gap may be missed. The edges' error also passes into the formation energies of charged states, and of those with a shallow or localised carrier.", "Another form of this crystal is 1 meV per atom lower, so this one may be unstable to a distortion that this supercell can't hold."]}, "run_times": {"this_property": ["Our DFT code, r²SCAN single point (8 atoms, 120 k-points): 6 s on 4 vCPUs (AMD EPYC).", "Our DFT code, HSE06 single point with band energies (8 atoms, 108 k-points, bands at 4 k-points): 30 s on 16 vCPUs (AMD EPYC).", "Our DFT code, r²SCAN single point with band energies (8 atoms, 256 k-points, bands at 4 k-points): 6 s on 4 vCPUs (AMD EPYC).", "Our DFT code, r²SCAN DFPT Γ-point phonons, permittivity and Born charges with their ground state (8 atoms, 120 k-points, further k-points of its own for the field's response): 13 s on 16 vCPUs (AMD EPYC).", "pydefect, finite-size charge corrections, 14 runs: 2 to 3 s each on 4 vCPUs, summing to 35 s.", "Our DFT code, r²SCAN single point, 4 runs (96 atoms, 1 k-point): from 19 s to 31 s (both of those: charged cell) on 4 vCPUs (Intel Xeon), summing to 1.7 min.", "Our DFT code, r²SCAN single point with band energies (8 atoms, 256 k-points, bands at 22 k-points): 6 s on 4 vCPUs (Intel Xeon).", "Its runs, timed or not, include those on the perfect crystal, and any on an element, but not those behind its hull of competing phases."]}}